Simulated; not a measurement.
{"formula": "Cs3PbCd2F9", "space_group": "P-3m1", "property": "refractive index and optical absorption", "method": {"name": "r²SCAN by independent particles, moved to HSE06's gap, without excitons, local fields, phonons or spin–orbit coupling", "program": "dft", "known_error": "In our tests on 54 crystals with direct gaps over 1.2 eV, it missed the refractive index measured below the gap by 3% on average, while Abbe numbers were about a quarter too high, and absorption near the edge was often only half the measured."}, "notes": ["The onsets share the error of HSE06's gap. In our tests on ten halides of Tl or Pb, HSE06 without spin–orbit coupling missed the measured gap by 0.3 eV on average, either way.", "In our tests on five halides of Tl or Pb, HSE06's gap with the coupling was 0.4 to 1.0 eV narrower than the measured one.", "The remaining notes are on the crystal's structure and ground state.", "Without spin–orbit coupling, the gap in r²SCAN of a halide of Tl or Pb is typically about 10% too narrow.", "With spin–orbit coupling a gap in r²SCAN is usually too narrow, so it needn't be nearer the real one than the gap without."], "caution": "Some of these results are doubtful; see the notes after them.", "values": {"refractive_index_at_long_wavelengths": 1.62, "electronic_permittivity": 2.62, "refractive_index_at_589_nm": 1.64, "birefringence_at_long_wavelengths": 0.002, "birefringence_at_589_nm": 0.002, "abbe_number": 46, "onset_of_direct_absorption_at_1_per_μm_eV": 5.83, "onset_above_band_gap_eV": 0.98, "onset_of_direct_absorption_at_10_per_μm_eV": 5.83, "direct_absorption_at_589_nm_per_μm": 0, "efficiency_of_an_ideal_solar_cell_0.5_μm_thick_by_direct_absorption_percent": 0.0}, "structure": {"cell": {"a": 6.482, "c": 7.969}, "sites": [["Cs", "1a", 0, 0, 0], ["Cs", "2d", "1/3", "2/3", 0.3287], ["Pb", "1b", 0, 0, 0.5], ["Cd", "2d", "1/3", "2/3", 0.8444], ["F", "3e", 0.5, 0, 0], ["F", "6i", 0.1739, 0.8261, 0.679]], "relaxed_in": "r²SCAN", "starting_structure": "a calculated one from the Alexandria database"}, "ground_state": {"method": "r²SCAN", "program": "dft", "energy_above_hull_meV_per_atom": 1, "magnetic_order": "none"}, "notes_on_the_results": {"notes": ["Every transition is moved up by 0.91 eV, which makes the least direct gap 5.83 eV, as in HSE06. The band gap in HSE06 is 4.85 eV, and without phonons nothing is absorbed between the two.", "The transition across r²SCAN's least direct gap, at M, is allowed: its Kane energy 2|p|²/m is 2.48 eV, as a mean over polarisations (3.7 across c and 0.05 along c).", "Up to 13 eV, the mean ε₂, smoothed by 0.1 eV, has peaks of 2.7 at 6.0 eV and 2.0 at 7.8 eV.", "Spin–orbit coupling, which is left out, narrows the least direct gap by 0.27 eV, and may move the onsets by as much."]}, "run_times": {"this_property": ["HSE06 single point with band energies (15 atoms, 18 k-points, bands at 3 k-points): 13 s on 16 vCPUs (Intel Xeon).", "r²SCAN single point with independent-particle optics (15 atoms, 72 k-points, 129 bands, k·p interpolation between the k-points): 25 s on 4 vCPUs (AMD EPYC).", "r²SCAN single point with independent-particle optics (15 atoms, 72 k-points, 1 k-point for the optics, 34 empty bands): 11 s on 4 vCPUs (AMD EPYC).", "Together these used 5.9 vCPU-minutes."]}}